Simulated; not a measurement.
{"formula": "RbKP3", "space_group": "Fmmm", "property": "band gap", "method": {"name": "HSE06, without phonons or spin–orbit coupling, but for the values that name the coupling", "program": "dft", "known_error": "In our tests on 150 semiconductors to which it gave 1 to 4 eV, HSE06 missed the measured gap by 0.3 eV on average, and was up to about 1 eV too narrow in ionic ones."}, "notes": ["Coordinates of k are in the reciprocal axes of the conventional cell."], "values": {"band_gap_eV": 1.31, "gap_type": "direct", "valence_top_at": "zone-boundary point k = (0, 1, 0)", "conduction_bottom_at": "zone-boundary point k = (0, 1, 0)", "least_direct_gap_eV": 1.31, "band_gap_with_spin_orbit_eV": 1.31}, "structure": {"cell": {"a": 8.501, "b": 9.416, "c": 14.841}, "sites": [["Rb", "8f", 0.25, 0.25, 0.25], ["K", "8h", 0, 0.2299, 0], ["P", "8i", 0, 0, 0.355], ["P", "16n", 0.2199, 0, 0.4274]], "relaxed_in": "r²SCAN+rVV10", "starting_structure": "a calculated one, made by putting other elements into a structure from the Materials Project or the Crystallography Open Database and relaxing it with the learned potential PET-OMat"}, "ground_state": {"method": "r²SCAN+rVV10", "program": "dft", "energy_above_hull_meV_per_atom": 0, "band_gap_eV": 0.9, "magnetic_order": "none"}, "notes_on_the_results": {"notes": ["Spin–orbit coupling doesn't change the gap in r²SCAN on this structure, and so is taken not to change HSE06's."]}, "run_times": {"this_property": ["HSE06 single point with band energies (10 atoms, 63 k-points, bands at 5 k-points): 9 s on 16 vCPUs (AMD EPYC).", "r²SCAN single point, 2 runs (10 atoms): 8 s (32 k-points) and 16 s (147 k-points) on 4 vCPUs (Intel Xeon).", "r²SCAN single point with band energies, 2 runs (10 atoms, 32 k-points): 10 s (bands at 4 k-points) and 19 s (bands at 51 k-points) on 4 vCPUs (Intel Xeon).", "r²SCAN+SOC single point with band energies (10 atoms, 32 k-points, with a search for the band edges over many further k-points): 19 s on 16 vCPUs (Intel Xeon).", "Together these used 11 vCPU-minutes.", "Of these, the runs added for a study of the band edges with spin–orbit coupling (methods run: r²SCAN, r²SCAN+SOC) used 8.6 vCPU-minutes.", "A calculation may also rest on runs that weren't added for it."]}}